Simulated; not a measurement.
{"formula": "Sc4Rh3Ir", "space_group": "I4/mmm", "property": "Bader charges", "method": {"name": "r²SCAN, with Bader's analysis of the density", "program": "our DFT code", "known_error": "In our tests on over 100 crystals, our DFT code's and VASP's mean charges of an element differed by 0.01 e in the median, and by about 0.3 e at most, in perchlorates, where our DFT code's match a calculation with all the electrons."}, "notes": ["Sites are numbered by element in the order of the structure's list, and are given only where an element's atoms differ by 0.05 e or more.", "A Bader charge is not an oxidation state: in a salt it's usually smaller, and in an alloy it also counts how the atoms share the space.", "Our own script averages the atoms' charges, and gives any maximum of the density on a bond between two like atoms of a non-metal or metalloid to those atoms.", "Electrons between the atoms, as in an electride, count as an atom's unless the density has a maximum there.", "The values leave out spin–orbit coupling."], "structure": {"cell": {"a": 4.541, "c": 12.839}, "sites": [["Sc", "8g", 0, 0.5, 0.1248], ["Rh", "2a", 0, 0, 0], ["Rh", "4e", 0, 0, 0.2497], ["Ir", "2b", 0, 0, 0.5]], "relaxed_in": "r²SCAN", "starting_structure": "a calculated one from the Alexandria database"}, "values": {"mean_charges_e": {"Sc": 1.59, "Rh": -1.47, "Ir": -1.94}, "charges_of_unlike_sites_e": {"Rh1": -1.37, "Rh2": -1.52}, "mean_basin_volumes_Å3": {"Sc": 9.9, "Rh": 22.5, "Ir": 25.3}}, "ground_state": {"method": "r²SCAN", "program": "our DFT code", "energy_above_hull_meV_per_atom": 1, "magnetic_order": "none"}, "run_times": {"this_property": ["Our DFT code, r²SCAN single point with Bader charges (8 atoms, 800 k-points): 19 s on 4 vCPUs (AMD EPYC)."]}}